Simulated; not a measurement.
{"film": "amorphous Ga–Zn oxide (Ga:Zn = 1:5)", "defect": "an oxygen vacancy", "method": "Plane-wave PAW DFT in VASP 6.6.1, with the potentials In_d, Ga_d_GW, Zn, O and H, at 450 eV, in a periodic amorphous cell of about 72 metal atoms, made self-consistent at the one k-point (¼, ¼, ¼). Each run begins with a rough one in PBEsol, which in a charged cell gives a BRMIX warning, as it starts from neutral atoms. Every run is a single point at a structure that r²SCAN relaxed in our DFT code, in a cell that a learned potential had quenched. A defect's structure is a minimum from a search about one site. It needn't be the lowest there, nor its charge the stable one. The cell has one defect for about 100 O, and a uniform background cancels any charge. Its O are matched to the perfect film's by the least movement, which also names any vacant site, and a distance from the defect is from the nearest of that site and its H. r²SCAN and LAK are meta-GGAs, and HSE06 is a screened hybrid. A shift is a core electron's binding energy, as XPS sees it, less its element's mean in the perfect cell. An initial-state shift has no hole, and is that of the depth of r²SCAN's 1s level, for the metals too. A shift with the hole comes from the cost in total energy of taking an electron from one atom's O 1s, In 3d, Ga 2p or Zn 2p shell and out of the cell, while the valence electrons relax, without spin, and the atoms and the other core electrons are held. That cost less the 1s level's depth is set against its mean over eight O, or two atoms of that metal, drawn at random from the perfect cell, and the difference is added to the initial-state shift. A defect's cell is aligned with the perfect one on the levels of the half of the atoms that lie furthest from the defect. The atoms described are any hydroxyl's O, the nearest metal to any H on metal and, where electrons are trapped, the nearby metal or pair of metals whose spheres gain most s electrons in r²SCAN. Beside an H, those must also match the metals that hold the electrons in our DFT code. If that leaves no O or no metal, the most changed one is added, which is that within 4 Å whose 1s level the defect moves most, up or down. In, Ga and Zn count as bonded to O within 2.65, 2.35 and 2.5 Å, and to H within 2.45, 2.2 and 2.25, and H to O within 1.3.", "film's_making": "The film is modelled by 7 cubic, periodic and stoichiometric cells of 150 atoms, with no surface and no hydrogen of their own. A learned potential cooled each from a melt, at 30 K/ps from 1,900 to 700 K, at no pressure. Most compositions were cooled more slowly, but those like this one then tend to crystallise. 1 more of this film's cells was dropped for beginning to crystallise. r²SCAN relaxed the cells to zero pressure, though a cube keeps a shear stress of about 1 GPa, and aged them: it put a vacancy (neutral, and +2) or a proton at each O, or a hydride beside each metal atom, relaxed, undid that and relaxed again, and kept any form that was over 0.04 eV lower with no O–O or metal–metal bond. A wider search can still find lower ones. A sputtered or ALD film isn't made so, and its structure may differ.", "known_errors": "An initial-state shift can have the wrong sign beside a defect: in our first 450 or so defects, r²SCAN's hole added 0.4 to 1.0 eV at a hydroxyl, and took 0.3 to 1.0 eV from a metal with trapped electrons, 0.2 ± 0.1 from a hydride's metal and 0.1 ± 0.2 from an O beside a vacancy. Beside a charged defect that was alone, with no free carriers, the shifts would be roughly 0.2 eV higher for each positive charge and lower for each negative one, which can be 100% of them, and that isn't added. The few drawn atoms leave the zero of the shifts with a hole unsure by about 0.04 eV, or 8% of a shift of 0.5 eV. In five defects' cells, a cutoff of 600 eV or four k-points moved r²SCAN's shifts by at most 0.01 eV, or 2% of their mean size. Between gases, such shifts were within about 5% of those of PySCF with all electrons, though each metal had only two or three gases. No larger cell was tried, and no second code has repeated a film.", "lab_check": "Against hydroxyls' measured O 1s shifts in eight crystalline hydroxides and oxyhydroxides, r²SCAN's were 14% (0.16 eV) off on average, mostly too small, which passes our bar of 25%. LAK's and HSE06's were 12% off. In amorphous InGaZnO₄, ZnGa₂O₄ and ZnAl₂O₄, seven separations of O 1s from a metal's line, less the same in that metal's own oxide, were 92% (0.23 eV) off in r²SCAN, which misses that bar, though the sources themselves scatter by 0.1 to 0.3 eV. The shifts of metal–metal bonds in GaSe and InSe had the right sign and were 33% too small, but are too few for a test. No shift at a vacancy or a hydride was checked.", "series": "XPS shifts: oxygen vacancies in amorphous Ga–Zn oxide (Ga:Zn = 1:5)", "cell": {"name": "cell 5, site 81", "atoms_with_no_defect": "Ga12 Zn60 O78", "side_Å": 12.34, "film's_density_g/cm³": 5.27}, "charge": "+2", "metals_about_the_vacant_site_in_the_perfect_film": "GaZn2", "atoms_within_4_Å_of_the_defect_or_described_below,_by_their_numbers_in_this_cell,_xyz_in_Å": "the vacant site: 0.00 0.00 0.00; Zn 48: -1.05 -0.48 -1.86; Zn 30: 1.28 -1.83 0.48; O 100: -2.37 -1.02 -0.63; O 144: 2.26 1.48 0.17; Ga 3: 0.97 2.27 1.16; O 87: 0.27 1.32 2.53; O 103: 2.04 -0.88 1.89; O 148: -0.32 -2.95 0.37; O 143: -0.37 2.99 0.11; Ga 10: -2.01 -2.31 0.67; O 131: -0.03 -1.93 -2.49; O 138: -0.80 1.17 -2.84; Zn 59: -3.05 0.19 1.29; O 133: -2.24 -1.31 2.16; Zn 29: -1.00 2.81 -1.78; O 140: 2.35 -2.50 -0.89; Zn 66: 3.46 0.21 1.01; O 145: -2.58 1.86 2.07; Zn 34: 1.68 0.38 3.42; Zn 35: 1.88 -2.00 -2.84; Zn 45: -0.16 -3.62 -1.64", "about_this_form": ["The film doesn't go back once this defect is undone, so its changes include a lasting rearrangement."], "atoms": [{"line": "O 1s of atom 100", "is": "the most changed O within 4 Å", "neighbours_(and_how_many_O_each_metal_has)": "Ga at 1.87 Å (4 O), Zn at 1.89 Å (3 O), Zn at 1.99 Å (4 O), Zn at 2.37 Å (4 O)", "from_the_defect_Å": 2.66, "in_the_perfect_film": "Ga at 1.85 Å (4 O), Zn at 1.91 Å (4 O), Zn at 1.98 Å (4 O), Zn at 2.40 Å (4 O)", "moved_from_there_Å": 0.24, "initial-state_shift_in_r²SCAN_eV": 0.56, "of_which_the_change_from_the_perfect_film_eV": 0.56, "shift_with_the_hole_eV": {"r²SCAN": 0.57, "LAK": 0.59, "HSE06": 0.61}}, {"line": "Zn 2p of atom 48", "is": "the most changed metal within 4 Å", "neighbours": "O at 1.88, 1.89 and 1.93 Å; nearest metal Zn at 2.64 Å", "from_the_defect_Å": 2.19, "in_the_perfect_film": "O at 1.92, 1.95, 1.98 and 2.01 Å; nearest metal Zn at 2.86 Å", "moved_from_there_Å": 0.29, "initial-state_shift_in_r²SCAN_eV": 1.03, "of_which_the_change_from_the_perfect_film_eV": 1.21, "shift_with_the_hole_eV": {"r²SCAN": 0.9, "LAK": 0.9, "HSE06": 1.0}}], "other_atoms_within_4_Å": {"columns": "the atom (and its neighbours), its distance from the defect in Å, its initial-state shift in r²SCAN, and the change in that from the perfect film, in eV", "rows": ["Zn 30 (3 O, was 4 O) 2.29 0.80 1.12", "O 144 (GaZn2, was GaZn3) 2.71 -0.07 -0.41", "Ga 3 (4 O) 2.72 -0.02 0.10", "O 87 (Ga2Zn) 2.87 0.07 -0.15", "O 103 (Zn4) 2.92 0.04 0.15", "O 148 (GaZn3) 2.99 0.76 0.44", "O 143 (GaZn3) 3.01 0.17 -0.10", "Ga 10 (4 O) 3.13 0.39 0.30", "O 131 (Zn4) 3.15 0.20 0.32", "O 138 (Zn4) 3.17 0.95 0.28", "Zn 59 (4 O) 3.31 0.32 0.03", "O 133 (GaZn2) 3.37 0.08 0.18", "Zn 29 (4 O) 3.48 0.03 -0.06", "O 140 (Zn4) 3.54 -0.39 0.17", "Zn 66 (4 O) 3.61 -0.09 -0.24", "O 145 (GaZn3) 3.80 0.25 -0.07", "Zn 34 (4 O) 3.83 -0.11 -0.08", "Zn 35 (4 O) 3.95 -0.28 0.05", "Zn 45 (4 O) 3.98 0.01 0.11"]}, "initial-state_shifts_in_r²SCAN_of_the_cell's_77_O": {"mean_change_from_the_perfect_film_of_the_11_within_4_Å_eV": 0.12, "greatest_eV": {"here": 1.04, "at_the_same_sites_in_the_perfect_film": 0.86}, "number_over_+0.8_eV": {"here": 3, "at_the_same_sites_in_the_perfect_film": 2}}, "rough_addition_to_the_shifts_beside_the_defect_if_it_were_alone,_with_no_background_or_free_carriers,_as_a_point_charge_in_the_film's_calculated_static_permittivity_eV": 0.49, "mean_seconds_for_one_hole_on_16_vCPUs,_with_the_last_two_starting_from_r²SCAN's_orbitals": {"the start in PBEsol": 256, "r²SCAN": 262, "LAK": 447, "HSE06": 2587}, "run_times": ["r²SCAN ground state, with core levels and field gradients, in VASP, 2 runs (149 to 150 atoms): 261 to 395 s each on 16 vCPUs (AMD EPYC).", "single points with a core hole in r²SCAN, then LAK, then HSE06, in VASP, 2 runs (149 atoms): 3,317 to 3,790 s each on 16 vCPUs (AMD EPYC).", "LAK ground state, with core levels and field gradients, in VASP (149 atoms): 556 s on 16 vCPUs (Intel Xeon).", "HSE06 ground state, with core levels and field gradients, in VASP (149 atoms): 2,370 s on 16 vCPUs (AMD EPYC)."]}